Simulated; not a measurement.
{"formula": "YScMg2", "space_group": "P4/mmm", "property": "a calculation that gave no result", "of": {"calculation": "magnetocrystalline anisotropy", "settings": {"functional": "r2SCAN", "self-consistent": false}}, "method": {"name": "magnetocrystalline anisotropy, for the crystal as relaxed in r²SCAN", "program": "dft"}, "caution": "The crystal's structure or ground state is in some doubt; see the notes after the results.", "structure": {"cell": {"a": 5.2, "c": 3.783}, "sites": [["Y", "1a", 0, 0, 0], ["Sc", "1c", 0.5, 0.5, 0], ["Mg", "2e", 0, 0.5, 0.5]], "relaxed_in": "r²SCAN", "starting_structure": "a calculated one from the Alexandria database"}, "ground_state": {"method": "r²SCAN", "program": "dft", "energy_above_hull_meV_per_atom": 26, "magnetic_order": "ferromagnetic", "kind_of_order_is_decided_in_this_method": false}, "notes_on_the_results": {"notes": ["The anisotropy is not settled, since the spins' response to spin–orbit coupling could not be solved.", "The remaining notes are on the crystal's structure and ground state.", "Another structure of this formula, one from the Materials Project in space group Fm-3m, lies 14 meV per atom below the crystal.", "The magnetic order is undecided, since the lowest states are too close to rank with confidence. DFT often gives a metal weak moments that the real one lacks, so this one's may not be real."]}, "run_times": {"this_calculation": ["r²SCAN single point with force-theorem magnetic anisotropy, stopped by an error (4 atoms, 432 k-points, spin-polarised): 22 s on 16 vCPUs (Intel Xeon)."]}}